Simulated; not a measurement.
{"formula": "Pb2Zr3S8", "space_group": "C2/m", "property": "band gap", "method": {"name": "HSE06, without phonons or spin–orbit coupling, but for the values that name the coupling", "program": "dft", "known_error": "In our tests on 150 semiconductors to which it gave 1 to 4 eV, HSE06 missed the measured gap by 0.3 eV on average, and was up to about 1 eV too narrow in ionic ones."}, "notes": ["HSE06's band edges were sought on its k-mesh, at points where the ground state's bands lie at or near their edges, and where its own levels pointed to a narrower gap. So a place that symmetry doesn't fix is usually taken from those bands, and is only rough.", "The change that spin–orbit coupling makes to the gap is from HSE06 made self-consistent with it.", "In our tests on 16 gaps under 4 eV, HSE06 with the coupling was 0.2 eV narrower than measured on average, and it can be 1 eV narrower in an ionic crystal.", "Coordinates of k are in the reciprocal axes of the conventional cell."], "values": {"band_gap_eV": 1.69, "gap_type": "indirect", "valence_top_at": "near k = (1, 0.32, 0)", "conduction_bottom_at": "Γ", "least_direct_gap_eV": 2.02, "least_direct_gap_at": "near k = (0.12, 0, 0.2)", "band_gap_with_spin_orbit_eV": 1.63, "least_direct_gap_with_spin_orbit_eV": 1.96}, "structure": {"cell": {"a": 14.096, "b": 7.501, "c": 6.518, "beta": 108.08}, "sites": [["Pb", "4i", 0.2667, 0, 0.8384], ["Zr", "2a", 0, 0, 0], ["Zr", "4h", 0, 0.2609, 0.5], ["S", "4i", 0.1045, 0, 0.3988], ["S", "4i", 0.3855, 0, 0.5468], ["S", "8j", 0.108, 0.2354, 0.8976]], "relaxed_in": "r²SCAN+rVV10", "starting_structure": "a calculated one from the Alexandria database"}, "ground_state": {"method": "r²SCAN+rVV10", "program": "dft", "energy_above_hull_meV_per_atom": 35, "band_gap_eV": 1.25, "band_gap_with_spin_orbit_eV": 1.19, "magnetic_order": "none"}, "run_times": {"this_property": ["HSE06 single point with band energies, 2 runs (13 atoms): 13 s (16 k-points, bands at 2 k-points) and 22 s (48 k-points, bands at 6 k-points) on 16 vCPUs (AMD EPYC).", "HSE06+SOC single point with band energies (13 atoms, 16 k-points, bands at 2 k-points): 60 s on 16 vCPUs (AMD EPYC).", "Together these used 25 vCPU-minutes."]}}